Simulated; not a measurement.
{"step": "RuO(cymene)* → Ru(cymene)* + O*", "abbreviations": {"cymene": "p-cymene, C10H14"}, "face": "Ru(0001)", "about": "Part of a network of reactions for the thermal atomic layer deposition of Ru on itself. The slab was cut from the crystal at rev-vdW-DF2's lattice (a = 2.711, c = 4.276 Å), and is 6.4 Å thick, with its lowest 50% of atoms held. In rev-vdW-DF2's tests of this slab with Cl, CO and an adatom, a finer k-mesh than the energies' moved an energy of adsorption by up to 0.01 eV (0.5%), a wider cell (where the site was the same) by 0.01 eV (0.6%), and more held layers by 0.07 eV (3.3%), where the percentages are of those energies' mean size.", "method": "Plane-wave PAW DFT in our DFT code. rev-vdW-DF2 made the structures and vibrations, from starts that learned potentials proposed, and r²SCAN+rVV10, optB88-vdW and RPBE are single points on those structures. optB88-vdW is close kin to rev-vdW-DF2, so their agreement shows little, and RPBE has no dispersion, so it binds large fragments too weakly. A star marks what is adsorbed. Each fragment is alone in its cell on a clean face, where a film that grows is crowded and rough. Energies are electronic, with no zero-point energy unless they say so. The slab is Ru100, with its lowest 50 atoms held, in a cell of 1.59 nm² by 25 Å, with a dipole correction. Its k-mesh is 2×2 shifted for structures and 3×3 shifted for energies, which are extrapolated from a Gaussian smearing of 0.2 eV. Each energy had a search for lower electronic states. rev-vdW-DF2's also tested for a magnet, and the other methods have spin only where it found one. Wavenumbers are with the slab held still, so by the reduced mass the stretch of a bond to one of its atoms is too low, by up to about half where that atom is much the lighter. Reactants and products are each at their lowest found, and apart, from runs that aren't among those timed here. Atoms count as bonded within 1.22 times the sum of their covalent radii plus 0.1 Å, and hollows of different stacking aren't told apart.", "search": "The learned potential PET-MAD began 18 scans and 40 guesses with the bonds half made, and refined the lowest, which it also tried at 24 other places. Another learned potential climbed from 32 copies of the lowest tops. DFT tried 4 of the lowest paths, and a lower one may exist. Moves between sites and conformers are taken to be faster than the step. One calculator jumped between all these structures, which is the likely cause of any warning on its trajectory's energy.", "known_errors": ["Against 15 barriers of small molecules on Ru, Rh, Ir and NiAl, derived from measurements (three are those of functionals that match molecular beams, one of them RPBE), the mean absolute error was 0.41 eV (46% of the mean size) in rev-vdW-DF2, 0.50 (55%) in r²SCAN+rVV10, 0.35 (39%) in optB88-vdW and 0.16 (18%) in RPBE. On average rev-vdW-DF2 put the 7 from the gas 0.56 eV (77%) too low, the 5 splittings on the surface 0.29 eV (31%) too low and the 3 recombinations 0.28 eV (22%) too high. In rev-vdW-DF2, 29 differences between them of over 0.2 eV (0.87 on average) were 58% off, and 86% had the right sign. So rev-vdW-DF2 missed our pass mark (0.2 eV and 25%, with differences under 50% off and 85% right in sign). RPBE met it. Trends between faces are barely tested. No measured case had a halogen, a precursor or a large ligand, or was on Mo or a silicide.", "In all 26 whole reactions that were checked against tabulated enthalpies (of metal halides, carbonyls and RuO₄), all four methods put the way from the gaseous precursor to the film too far uphill, by a mean 1.6 to 1.9 eV a molecule (47% to 57% of the mean size). Their spread doesn't show this error, and how it's shared among the steps is unknown.", "A random 162 steps were searched again on PET-MAD alone, about three times as hard and from another seed. In rev-vdW-DF2 its top was over 0.1 eV lower (about 14% of a typical barrier) in 24, and that much higher in 11. Only 10 of the lower ones were converged saddles that lead to the products, and those were at most 0.5 eV lower.", "As a test of the program alone, VASP made r²SCAN+rVV10 single points on the same structures for 1099 steps of smaller fragments without spin. Its barriers differed from our DFT code's by a mean 0.004 eV (0.6% of their mean size), and by at most 0.03."], "outcome": "The top is a saddle that was converged on DFT's forces, with a negative curvature along its mode. DFT relaxations from its two sides gave the structures before and after it. Those could stop at 0.05 eV/Å, so either may be a shelf and no true minimum.", "top_above_the_reactants_eV": {"rev-vdW-DF2": 0.15, "r²SCAN+rVV10": 0.18, "optB88-vdW": 0.14, "RPBE": 0.14, "range": "0.04 eV, 26% of their mean size (0.04 eV without RPBE)"}, "reaction_energy_eV": {"rev-vdW-DF2": -0.55, "r²SCAN+rVV10": -0.58, "optB88-vdW": -0.56, "RPBE": -0.52, "range": "0.06 eV, 11% of their mean size (0.03 eV without RPBE)", "signs": "agree"}, "rates": {"about": "By transition-state theory, at kT/h over the highest in free energy of the top and the two sides, with no tunnelling, diffusion or count of equivalent paths. Where two fragments meet, a constant is per site, and is to be multiplied by both coverages. The adsorbate's atoms vibrate harmonically on a rigid slab, with imaginary modes and those under 50 cm⁻¹ raised to that, which understates the entropy of what is loosely bound.", "°C": [200, 300, 400], "forward": {"rev-vdW-DF2_zero_point_change_to_the_top_eV": -0.03, "rev-vdW-DF2_prefactor_over_the_top_at_300_°C_per_s": "6.2e+12", "log10_rate_constant_per_s": {"rev-vdW-DF2": [11.5, 11.8, 12.0], "r²SCAN+rVV10": [11.2, 11.5, 11.7], "optB88-vdW": [11.6, 11.8, 12.0], "RPBE": [11.6, 11.8, 12.0], "range": [0.4, 0.3, 0.3], "range_without_RPBE": [0.4, 0.3, 0.3]}}, "backward": {"rev-vdW-DF2_zero_point_change_to_the_top_eV": -0.02, "rev-vdW-DF2_prefactor_over_the_top_at_300_°C_per_s": "3.1e+12", "log10_rate_constant_per_s": {"rev-vdW-DF2": [5.3, 6.6, 7.5], "r²SCAN+rVV10": [4.7, 6.1, 7.0], "optB88-vdW": [5.3, 6.6, 7.5], "RPBE": [5.7, 6.9, 7.7], "range": [1.0, 0.8, 0.7], "range_without_RPBE": [0.6, 0.5, 0.5]}}}, "in_rev-vdW-DF2": {"apart": {"RuO(cymene)*": "Ru to 3 Ru; O to 3 Ru", "Ru(cymene)*": "Ru to 3 Ru", "O*": "O to 3 Ru"}, "along_the_path": {"before": {"eV_against_the_top_on_the_structures_mesh": -0.1, "parting_Ru1–O26_Å": 2.05, "bonded": "Ru to 3 Ru; O to 3 Ru"}, "top": {"eV_against_the_top_on_the_structures_mesh": 0.0, "parting_Ru1–O26_Å": 2.5, "bonded": "Ru to 3 Ru; O to 3 Ru"}, "after": {"eV_against_the_top_on_the_structures_mesh": -0.53, "parting_Ru1–O26_Å": 3.46, "bonded": "Ru to 4 Ru; O to 3 Ru"}}, "at_the_top": {"bonds_to_the_slab_Å": {"Ru1–Ru(s)": [2.5, 2.59, 2.85], "O26–Ru(s)": [2.01, 2.02, 2.07]}, "own_bonds_Å": {"Ru1–C6": 2.29, "C2–C6": 1.5, "Ru1–C7": 2.26, "C6–C7": 1.42, "Ru1–C9": 2.23, "C7–C9": 1.43, "Ru1–C11": 2.26, "C9–C11": 1.42, "C11–C12": 1.51, "C12–C14": 1.54, "C12–C18": 1.52, "Ru1–C22": 2.17, "C11–C22": 1.43, "Ru1–C24": 2.18, "C6–C24": 1.43, "C22–C24": 1.43}, "bader_charge_e": -0.45, "bader_charges_e": {"Ru1": 0.45, "C2": 0.03, "C6": -0.04, "C7": -0.08, "C9": -0.09, "C11": -0.04, "C12": 0.08, "C14": 0.03, "C18": 0.01, "C22": -0.09, "C24": -0.1, "O26": -0.9}, "work_function_eV": {"clean": 5.29, "with_it": 4.24}, "d_band_centre_of_the_bonded_atoms_when_clean_eV": -1.46, "largest_move_of_a_slab_atom_Å": 0.12, "wavenumbers_cm-1": "91i 25 40 45 63 78 90 134 147 172 186 218 227 247 280 296 316 343 370 374 396 417 430 446 492 539 602 639 672 792 826 860 875 899 904 911 943 965 989 1010 1039 1067 1100 1120 1137 1182 1196 1258 1266 1301 1338 1349 1362 1364 1367 1420 1425 1426 1434 1446 1446 1456 1470 1496 2802 2907 2925 2938 2973 2978 3002 3006 3014 3018 3043 3062 3088 3104", "structure_Å": "Ru1 0.00 0.00 2.10; C2 -2.68 1.30 3.86; H3 -3.20 1.17 4.82; H4 -2.41 2.36 3.75; H5 -3.39 1.03 3.06; C6 -1.47 0.42 3.81; C7 -0.18 0.89 4.17; H8 -0.05 1.95 4.42; C9 0.97 0.05 4.11; H10 1.95 0.49 4.33; C11 0.89 -1.31 3.71; C12 2.07 -2.25 3.67; H13 1.99 -2.81 2.71; C14 1.96 -3.29 4.80; H15 2.03 -2.80 5.79; H16 2.78 -4.02 4.72; H17 1.01 -3.83 4.76; C18 3.43 -1.55 3.69; H19 4.23 -2.29 3.53; H20 3.50 -0.80 2.89; H21 3.62 -1.06 4.65; C22 -0.40 -1.77 3.29; H23 -0.50 -2.79 2.90; C24 -1.55 -0.92 3.33; H25 -2.51 -1.31 2.97; O26 0.91 2.17 1.27; Ru(s) -1.76 -0.88 0.04; Ru(s) 1.00 -0.97 0.02; Ru(s) -0.49 1.46 0.02; Ru(s) 2.36 1.40 0.09; Ru(s) 0.94 3.87 0.08"}}, "notes": ["Whatever has over nine atoms other than H is in a wider cell than the rest. Each energy is taken against its own cell's clean slab."], "run_times": ["a search for a fragment's poses with the learned potential PET-MAD (126 atoms): 431 s on 16 vCPUs (AMD EPYC).", "a search for a step's saddles with the learned potential PET-MAD (126 atoms): 976 s on 16 vCPUs (AMD EPYC).", "rev-vdW-DF2 search for a saddle and its ends in our DFT code, with the learned potential PET-MAD choosing the steps, 2 runs (126 atoms): 984 to 1,622 s each on 16 vCPUs (AMD EPYC).", "rev-vdW-DF2 relaxation of a slab in our DFT code (100 atoms): 82 s on 16 vCPUs (AMD EPYC).", "rev-vdW-DF2 single point on a slab in our DFT code, with a search for lower electronic states, 3 runs (100 to 126 atoms): 47 to 805 s each on 16 vCPUs (AMD EPYC).", "r²SCAN+rVV10 single point on a slab in our DFT code, with a search for lower electronic states, 2 runs (100 to 126 atoms): 266 to 391 s each on 16 vCPUs (AMD EPYC).", "optB88-vdW single point on a slab in our DFT code, with a search for lower electronic states, 2 runs (100 to 126 atoms): 78 to 132 s each on 16 vCPUs (AMD EPYC).", "RPBE single point on a slab in our DFT code, with a search for lower electronic states, 2 runs (100 to 126 atoms): 54 to 81 s each on 16 vCPUs (AMD EPYC).", "searches for saddles and their ends with a learned potential, and not DFT (126 atoms): 21 s on one shared H100.", "rev-vdW-DF2 force constants of an adsorbate by finite differences in our DFT code, 5 runs (126 atoms): 931 to 1,568 s each on 16 vCPUs (AMD EPYC)."]}